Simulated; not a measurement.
{"film": "amorphous SiO₂", "gas": "HF", "method": "Plane-wave PAW DFT in VASP 6.6.1, at Γ, in fixed periodic cells with one neutral molecule or atom of the gas. The learned potential PET-MAD-S 1.6, with D3, proposed the sites and paths, and chose the optimiser's steps. Any structure here was then relaxed on r²SCAN+rVV10's own forces, with a cutoff of 400 eV and VASP's standard PAW datasets for most non-metals. Those settings also gave the vibrations, and leave multiple bonds such as N₂'s about 1% too long. Energies are single points at those structures, with more accurate datasets and a cutoff of 600 eV, in r²SCAN+rVV10, rev-vdW-DF2, PBE0-D3(BJ) and r²SCAN. The last lacks long-range dispersion, and any of them may prefer another site or path than the first's. Spin is assumed to be absent. Energies have no zero-point or thermal term, unless they say so.", "cells": "The film is modelled by 6 periodic cells, with no surface, which were chosen from 12 for a low energy, a wide gap and few dangling bonds. First the learned potential PET-MAD-S 1.6 quenched them from the melt at a median of about 80 K/ps, with springs to keep hot anions from pairing. r²SCAN, in an earlier build of our DFT code, then aged each by keeping whichever of over 100 local disturbances lowered it, and r²SCAN+rVV10 relaxed it to zero stress. This case tried 5 of them, with their atoms relaxed again in VASP.", "check_against_measurements": "This case has no verdict of its own. r²SCAN+rVV10's medians, with zero-point energy, were compared with measurements by marks that were set beforehand. For He, Ne, H₂, O₂, Ar and N₂ in plain, melt-quenched amorphous SiO₂ they're 0.07 eV from silica glass's heats of solution on average, and five bind too strongly. That passes the mark of 0.1 eV, but is 64% of their mean size, so it shows little more than that they're small. SiO₂ of ordinary density that was built by bond switching does the same.", "known_errors": "These are in r²SCAN+rVV10, with percentages of the values' mean size. A case's cells scatter by 0.12 eV (33%) on average, as a standard deviation, so a median of five is itself rough. In cells of 22 films, nearly all of light elements, eight k-points, relaxing at the final settings, or single points in a second code (our DFT code) each moved the value by at most 0.006 eV (under 2%) on average, as did eight copies of the cell with one molecule, in the learned potential. A harder search from another seed found a site more than 0.05 eV lower in 1 of 30 cells, by 0.38 eV (57% of that one).", "film_alone": {"atoms_in_a_cell": {"O": 72, "Si": 36}, "density_g_per_cm3": 2.27, "median_gap_at_Γ_eV": {"r²SCAN+rVV10": 6.23, "rev-vdW-DF2": 5.43, "PBE0-D3(BJ)": 8.24, "r²SCAN": 6.36}}, "definitions": "A cell's energy of solution is that of moving one molecule or atom from the vacuum to the lowest site found in that cell, and is negative where it binds. The gas has to stay whole, with no new covalent bond, though it may bind to a metal's ion, and H₂O, NH₃, HF and H₂ to any cation. The potential relaxed it from dozens of starts in each cell, and r²SCAN+rVV10 from the lowest few of those. A real film also has rare sites that cells so small lack, which could hold the first of a gas more tightly. The gas's vibrations are harmonic, with the film held. One whose force constant is negative or under 0.05 eV/Å² is listed as soft, and is raised to that wherever it's used. The film's strain energy is that of its atoms as they stand, with the gas taken away, minus the relaxed film's. Two of the film's atoms count as bonded up to 0.33 Å beyond their covalent radii's sum, but not a metal to a metal, Si or Ge, nor two cations that only share an edge. A bond is listed as broken or made only if their distance also changes by more than 0.5 Å.", "cells_with_a_value": 5, "free_gas_in_r²SCAN+rVV10": {"bonds_Å": [0.929], "wavenumbers_per_cm": [4100]}, "median_energy_of_solution_eV": {"r²SCAN+rVV10": -0.51, "rev-vdW-DF2": -0.41, "PBE0-D3(BJ)": -0.4, "r²SCAN": -0.36}, "methods_with_dispersion_agree": {"on_the_sign": true, "spread_eV": 0.11, "as_a_percent_of_r²SCAN+rVV10's": 22}, "r²SCAN+rVV10's_median_with_the_gas's_zero-point_energy_eV": -0.43, "by_cell": {"cell 1": {"energy_above_the_free_gas_eV": {"r²SCAN+rVV10": -0.49, "rev-vdW-DF2": -0.39, "PBE0-D3(BJ)": -0.39, "r²SCAN": -0.34}, "r²SCAN+rVV10": {"zero-point_energy_above_the_free_gas's_eV": 0.07, "gas's_wavenumbers_per_cm": [70, 100, 170, 540, 710, 3660], "gas's_bonds_Å": [0.948], "nearest_contacts_Å": "H···O 1.73, H···O 2.81, H···Si 2.87, H···Si 2.95, F···O 2.97, H···O 3.10", "gas's_Bader_charge": -0.03, "from_its_centre_to_the_untouched_film's_nearest_atom_Å": 2.63, "film's_largest_move_Å": "O 0.11", "film's_strain_energy_eV": 0.05, "film's_bonds_changed": "none", "gas's_atoms_from_its_centre_Å": "F -0.02 -0.01 -0.04; H 0.35 0.28 0.78", "film's_atoms_within_4_Å_of_that_centre": "O 1.23 0.77 2.19; O 0.37 0.94 -2.83; O -0.85 2.80 1.11; O 2.59 0.84 -1.56; O 0.13 -3.09 0.54; O 1.06 2.90 -0.71; O -1.97 1.71 -1.92; O -1.97 -2.40 -1.02; O -3.24 -0.24 -0.46; Si 1.76 0.18 -2.79; O 1.54 -1.42 -2.71; O 2.41 -2.17 1.30; Si 2.56 2.28 -0.83; Si -3.25 1.27 -1.03; Si 0.75 0.15 3.62; Si 2.81 1.30 2.05; Si -0.89 1.86 -3.12; Si -1.02 -3.57 -0.47; O 3.10 2.05 0.68; O -0.84 -0.16 3.69; Si 0.21 3.77 0.35; Si 1.70 -3.47 0.68; Si -3.44 -1.80 -0.79; O -3.32 2.16 0.32"}}, "cell 2": {"energy_above_the_free_gas_eV": {"r²SCAN+rVV10": -0.53, "rev-vdW-DF2": -0.45, "PBE0-D3(BJ)": -0.4, "r²SCAN": -0.38}, "r²SCAN+rVV10": {"zero-point_energy_above_the_free_gas's_eV": 0.07, "gas's_wavenumbers_per_cm": [60, 100, 200, 620, 760, 3550], "gas's_bonds_Å": [0.952], "nearest_contacts_Å": "H···O 1.66, H···Si 2.77, H···Si 2.85, F···O 2.89, F···O 2.96, H···O 2.97", "gas's_Bader_charge": -0.04, "from_its_centre_to_the_untouched_film's_nearest_atom_Å": 2.57, "film's_largest_move_Å": "O 0.09", "film's_strain_energy_eV": 0.07, "film's_bonds_changed": "none", "gas's_atoms_from_its_centre_Å": "F 0.03 -0.03 0.02; H -0.50 0.62 -0.43", "film's_atoms_within_4_Å_of_that_centre": "O -1.34 1.85 -1.16; O 0.63 -1.07 2.65; O -1.78 -1.73 1.63; O 2.26 -0.95 -1.76; O 2.74 -1.12 0.88; Si -0.43 -2.24 2.34; Si 2.18 -0.70 2.35; Si 3.30 -0.60 -0.56; O -2.57 -2.07 -0.85; O -3.37 0.01 0.58; Si -3.01 -1.58 0.62; Si -0.74 3.35 -0.85; O -2.51 -0.05 -2.51; O 2.31 0.92 2.55; O 0.26 -2.50 -2.52; O 0.40 -3.26 1.39; O -2.15 1.82 2.21; O 3.42 1.02 -0.41; O -0.68 3.48 0.74; Si -2.49 1.51 -2.26; O 0.72 3.47 -1.51; Si 1.87 -2.37 -2.43"}}, "cell 3": {"energy_above_the_free_gas_eV": {"r²SCAN+rVV10": -0.51, "rev-vdW-DF2": -0.36, "PBE0-D3(BJ)": -0.36, "r²SCAN": -0.35}, "r²SCAN+rVV10": {"zero-point_energy_above_the_free_gas's_eV": 0.08, "gas's_wavenumbers_per_cm": [80, 160, 240, 680, 820, 3420], "gas's_bonds_Å": [0.958], "nearest_contacts_Å": "H···O 1.60, H···Si 2.71, F···O 2.73, H···O 2.76, F···O 2.78, H···Si 2.82", "gas's_Bader_charge": -0.04, "from_its_centre_to_the_untouched_film's_nearest_atom_Å": 2.49, "film's_largest_move_Å": "O 0.12", "film's_strain_energy_eV": 0.1, "film's_bonds_changed": "none", "gas's_atoms_from_its_centre_Å": "F -0.01 -0.01 -0.05; H 0.25 0.18 0.85", "film's_atoms_within_4_Å_of_that_centre": "O 0.77 0.69 2.28; O -0.52 -1.97 -1.88; O 0.45 -2.67 0.63; Si -0.75 -2.74 -0.48; O -2.14 1.58 -1.23; O 0.27 2.59 -1.38; O -0.42 0.55 -2.90; O -2.55 0.68 1.40; O -2.14 -2.19 0.16; Si -0.91 1.92 -2.23; O -0.16 2.89 1.24; Si -3.13 1.33 0.01; Si -0.56 -1.03 -3.20; Si 0.37 2.25 2.60; Si 0.64 3.43 -0.07; O 2.10 -1.57 2.34; O -1.32 -0.76 3.19; Si 1.74 -0.27 3.20; O 2.65 -0.53 -2.54; Si 1.47 -2.99 1.84; Si -2.78 -0.26 2.71; O 2.23 3.18 0.08"}}, "cell 4": {"energy_above_the_free_gas_eV": {"r²SCAN+rVV10": -0.48, "rev-vdW-DF2": -0.41, "PBE0-D3(BJ)": -0.41, "r²SCAN": -0.36}, "r²SCAN+rVV10": {"zero-point_energy_above_the_free_gas's_eV": 0.07, "gas's_wavenumbers_per_cm": [40, 80, 190, 620, 740, 3600], "gas's_bonds_Å": [0.95], "nearest_contacts_Å": "H···O 1.67, H···Si 2.81, H···Si 2.90, F···O 2.96, F···O 3.03, F···O 3.05", "gas's_Bader_charge": -0.04, "from_its_centre_to_the_untouched_film's_nearest_atom_Å": 2.58, "film's_largest_move_Å": "O 0.08", "film's_strain_energy_eV": 0.05, "film's_bonds_changed": "none", "gas's_atoms_from_its_centre_Å": "F 0.04 -0.02 0.01; H -0.79 0.40 -0.18", "film's_atoms_within_4_Å_of_that_centre": "O -2.27 1.02 -0.64; O 2.53 -0.92 1.35; O -1.28 -1.87 2.03; O 0.75 -2.90 0.69; O -1.53 -2.74 -0.53; Si -0.85 -2.98 0.89; O 3.12 0.93 -0.38; Si 1.89 -2.34 1.71; O -2.57 -1.08 -2.21; Si -3.35 -0.04 -1.26; O -2.16 2.82 1.19; Si -2.76 2.52 -0.26; Si 3.62 0.19 0.95; Si -0.44 -1.84 3.41; O 1.14 -2.10 3.12"}}, "cell 5": {"energy_above_the_free_gas_eV": {"r²SCAN+rVV10": -0.52, "rev-vdW-DF2": -0.46, "PBE0-D3(BJ)": -0.42, "r²SCAN": -0.39}, "r²SCAN+rVV10": {"zero-point_energy_above_the_free_gas's_eV": 0.07, "gas's_wavenumbers_per_cm": [60, 100, 160, 590, 680, 3660], "gas's_bonds_Å": [0.948], "nearest_contacts_Å": "H···O 1.78, H···O 2.53, H···Si 2.79, H···O 2.86, H···Si 2.94, F···O 3.03", "gas's_Bader_charge": -0.03, "from_its_centre_to_the_untouched_film's_nearest_atom_Å": 2.78, "film's_largest_move_Å": "O 0.12", "film's_strain_energy_eV": 0.07, "film's_bonds_changed": "none", "gas's_atoms_from_its_centre_Å": "F 0.02 0.02 -0.04; H -0.44 -0.42 0.67", "film's_atoms_within_4_Å_of_that_centre": "O -1.16 -1.47 1.91; O -2.51 1.45 0.09; O 1.21 -0.97 2.51; Si -2.07 1.73 -1.44; O -0.69 2.55 -1.55; O -1.99 0.42 -2.38; O 2.48 1.46 1.74; Si 2.56 -0.06 2.36; O 0.47 0.42 -3.42; Si 0.01 -1.95 2.96; Si -2.51 -2.32 1.53; O -3.55 -1.41 0.71; O 3.51 -0.94 1.41; Si -1.11 0.36 -3.74"}}}, "run_times": ["r²SCAN+rVV10 relaxation and vibrations of the free gas, in VASP (2 atoms): 341 s on 16 vCPUs (Intel Xeon).", "single points in r²SCAN+rVV10, then rev-vdW-DF2, then r²SCAN, then PBE0-D3(BJ), in VASP, 16 runs (2 to 110 atoms): 238 to 1,614 s each on 16 vCPUs (AMD EPYC, Intel Xeon).", "r²SCAN+rVV10 relaxation of the film alone, in VASP, 8 runs (108 atoms): 171 to 527 s each on 16 vCPUs (AMD EPYC, Intel Xeon).", "the search for sites and paths with the learned potential PET-MAD-S 1.6, 5 runs (110 atoms): 1,916 to 10,334 s each on 16 vCPUs (AMD EPYC, Intel Xeon).", "r²SCAN+rVV10 relaxation of the gas at a site, in VASP, 20 runs (110 atoms): 162 to 941 s each on 16 vCPUs (AMD EPYC, Intel Xeon).", "r²SCAN+rVV10 search for the saddle at a top, in VASP, 38 runs (110 atoms): 320 to 6,164 s each on 16 vCPUs (AMD EPYC, Intel Xeon).", "r²SCAN+rVV10 relaxations from both sides of the highest top, in VASP, 5 runs (110 atoms): 922 to 2,018 s each on 16 vCPUs (AMD EPYC, Intel Xeon).", "single points in r²SCAN+rVV10, in VASP, 10 runs (108 atoms): 182 to 460 s each on 16 vCPUs (AMD EPYC, Intel Xeon).", "r²SCAN+rVV10 vibrations of the gas in the held film, in VASP, 10 runs (110 atoms): 584 to 1,216 s each on 16 vCPUs (AMD EPYC, Intel Xeon)."]}